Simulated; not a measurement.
{"formula": "NbMnAs", "space_group": "Pnma", "property": "magnetocrystalline anisotropy and orbital moments", "method": {"name": "r²SCAN with spin–orbit coupling, in the projected form, by second variation, summed by tetrahedra, without the spins' canting", "program": "dft", "known_error": "On 20 ferromagnetic metals in our tests, given their measured structures and orders, it had the measured easy direction for 16 and the anisotropy constant within a factor of two for 10, but another order can reverse its sign. r²SCAN has no unique form for spins that can tilt. On 60 random magnets with small cells, in the DFT code but with smearing, older PAW data and coarser k-meshes, the spin–orbit part in its multicollinear form, which we trust less, differed from the projected form's by a median of 21%, and had the other sign for 6."}, "notes": ["The anisotropy is for 0 K, and includes the dipolar energy. We haven't tested the orbital moments against measurements.", "The remaining notes are on the crystal's structure and ground state.", "r²SCAN can give a metal moments that are too large, or that the real one lacks, and can choose the wrong order."], "caution": "Some of these results are doubtful; see the notes after them.", "values": {"anisotropy_constant_MJ_per_m3": 0.072, "anisotropy_energy_meV_per_magnetic_atom": 0.02, "easy_axis": "b", "hard_axis": "c", "direction_is_clear_of_the_k_point_error": true, "orbital_moments_μB": {"spins along b": {"Mn": 0.042}, "spins along a": {"Mn": 0.039}}}, "structure": {"cell": {"a": 6.418, "b": 3.609, "c": 7.787}, "sites": [["Nb", "4c", 0.0362, 0.25, 0.1629], ["Mn", "4c", 0.1409, 0.25, 0.562], ["As", "4c", 0.2648, 0.25, 0.8649]], "relaxed_in": "r²SCAN", "starting_structure": "a calculated one from the Alexandria database"}, "ground_state": {"method": "r²SCAN", "program": "dft", "energy_above_hull_meV_per_atom": 2, "magnetic_order": "antiferromagnetic"}, "notes_on_the_results": {"notes": ["In the calculated order, spins are parallel out to 3.61 Å, and opposed in all of the Mn–Mn pairs at 4.34 Å and in all at 4.51 Å. The real crystal's pattern can be another.", "Spin–orbit coupling is added to the collinear state by second variation. In r²SCAN the spin moments within atomic spheres are Nb ±0.03, Mn ±2.94 μB.", "The easiest direction is b. Spins along a cost 0.0203 meV per magnetic atom more, and along c, the hardest, 0.0603. The barrier between the first two is K = 0.072 MJ/m³, to within about 0.034 from the k-points and how they are summed.", "In meV per magnetic atom, the energy along a less that along b is made of +0.0037 from spin–orbit coupling in second variation with smearing, −0.0112 from removing the smearing and +0.0278 from the dipolar fields between the atoms (without a sample's shape). Half the change in each element's spin–orbit energy is Nb +0.0306, Mn −0.0420, As +0.0184. That splits what two elements cause together equally between them, and would add up to the first part if second order were exact. The shares leave out what removing the smearing adds, so they are at best a rough guide to which element causes the anisotropy.", "Orbital moments are means over a site's atoms, projected on orthogonalised (Löwdin) atomic orbitals, in second variation, and positive where parallel to the atom's spin.", "The elements' parts nearly cancel, so second variation may be far off a self-consistent result.", "The dipolar part is summed over the spin density of the run without spin–orbit coupling. It leaves out each atom's field on itself, taking an atom to be all the points that lie nearest to it. With touching spheres as the atoms, it would be +0.0275 meV per magnetic atom, in place of +0.0278.", "In its projected form, r²SCAN sees the spin density only along the direction that is being tested, so a tilt of the spins away from that direction has no exchange field. Symmetry lets the spins cant when they lie along some of these directions. The projected form leaves out the energy of that canting, which can exceed the whole anisotropy, and reverse its sign.", "By the DFT code's own check, second variation's spin–orbit part may be off even in sign, through terms of higher order in the coupling or too coarse a k-mesh.", "The finest k-mesh has 2,000 points. The directions' energies are summed on it by tetrahedra, which have no smearing but converge more slowly with the k-mesh. The density, the spin and orbital moments and the elements' shares have a Gaussian smearing of 0.1 eV. The PAW data and the cutoff, of 528 eV, are the defaults of the DFT code."]}, "run_times": {"this_property": ["r²SCAN single point (12 atoms, 250 k-points, spin-polarised): 41 s on 8 vCPUs (Intel Xeon).", "NumPy and SciPy, dipolar sum over the spin density: 5 s on 8 vCPUs (Intel Xeon).", "r²SCAN single point with force-theorem magnetic anisotropy, continued from the converged state (12 atoms, 250 k-points, 2,000-point k-mesh for the non-self-consistent bands, spin-polarised): 5.5 min on 8 vCPUs (Intel Xeon).", "Together these used 50 vCPU-minutes."]}}